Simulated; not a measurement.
{"material": "amorphous SiO₂/largely crystalline HfO₂ with an oxide layer of 75% Ca and 25% Sn", "family": "dipole layers between amorphous silica and largely crystalline hafnia", "design": {"dopant": "Sn", "codopant": "Ca", "share": 75}, "added_cations_1e14_per_cm2": {"Ca": 5.44, "Sn": 1.81}, "method": "Learned potentials made this structure. NEP89 quenched the two films, and PET-MAD relaxed them, and then, with every mass set to 25 u, melted the middle of the stack at 5000 K, held it at 3200 K for 4.5 ps, cooled it to 1400 K in 9 ps and then to 100 K, and relaxed it. r²SCAN at 500 eV (PAW, Γ point, dipole correction) then relaxed it for up to 12 steps, towards 0.12 eV/Å. Atoms tagged 0 stayed where the potentials put them, and those tagged 2 moved as one body. The undoped stacks' and crystalline oxides' values were calculated beforehand in the DFT code, with the same PAW files. A threshold shift is the vacuum step of a blank, which is the same stack with a layer of HfO₂, less this stack's.", "check_against_measurements": "This method missed its check: for six elements, differences between mean shifts were 0.32 V off, where 0.25 was allowed and predicting no change gives 0.44. That supports a large change's direction, and not its size. The other quantities are unchecked. No measured shift was compared for Ca. No measured shift was compared for Sn.", "limits": "There is no silicon channel, gate metal or fixed charge, and the layer was put at the interface by hand. The potentials have no explicit long-range electrostatics. PET-MAD's energies favour large dipoles more than r²SCAN's do, so it probably exaggerates differences between layers. The slab's free faces can set its gap. The melt's height is fixed by an assumed volume for each oxide, which the added thickness mostly repeats.", "note": "This is one small glass. Its step scatters from glass to glass by 0.6 to 1.2 V, depending on the layer, so only the mean of many is a prediction. A state's shares are as the DFT code divides it among the atoms, and another division would give other shares.", "zero_of_the_shifts": "The blank only adds HfO₂ to HfO₂, which should shift nothing, yet its vacuum step lies 0.26 ± 0.05 V from that of the stack with no layer, for an unknown cause. So the zero of these shifts is unsure by about that much, and those from the blank were mostly more negative than the measured ones.", "threshold_shift_of_all_cells_V": {"mean": -0.666, "standard_error": 0.08, "cells": 123, "mean_from_the_stack_with_no_layer": -0.394}, "r2SCAN": {"vacuum_step_hafnia_less_silica_eV": -1.784, "slab_gap_eV": 3.064, "highest_filled_state_shares": {"O": 0.94, "Si": 0.04, "Hf": 0.0, "Ca": 0.01, "Sn": 0.0}, "lowest_empty_state_shares": {"O": 0.56, "Si": 0.01, "Hf": 0.12, "Ca": 0.06, "Sn": 0.25}, "threshold_shift_V": 0.323, "largest_force_left_eV_per_angstrom": 0.05, "dopants": {"Ca": {"effective_coordination_number": 5.24, "oxygen_bond_angstrom": 2.391, "share_of_its_oxygens_on_Si": 0.42, "share_of_its_oxygens_on_Hf": 0.58}, "Sn": {"effective_coordination_number": 4.91, "oxygen_bond_angstrom": 2.026, "share_of_its_oxygens_on_Si": 0.1, "share_of_its_oxygens_on_Hf": 0.8}}, "Si_O_Si_bridges": 44, "oxygens_on_one_Si": 9, "O_O_bonds": 0}, "structure_from_the_learned_potentials": {"cell_angstrom": [10.5, 10.5, 29.0], "elements": "O Si O O O O O O O O O O O Si Si Si O O Si Si O O O O Si Si O Si Si O Si O Si O O O O Si O Si Si O O O Si O O O O O Si O O O O O O O Si O Si O Si O O Si Si Si Si O O O Hf O O Hf Hf O O O O O O O O O O O O Hf O O O Hf O Hf O O O O O O Hf O Hf O O Hf Hf Hf O O Hf O O O Hf Hf O O O O Hf O Hf Hf O Hf O Hf O Hf O O Hf Hf O O O Hf O O O Hf Ca Sn O O O Ca Ca Ca O Sn O Ca O O O Ca O O", "tags": "011001110001000011001101111100011001001110000010100101100001111000110011111211222221112122211112112122211122112122221122112121221122211222111212111111111111111111", "positions_angstrom": [[9.02, 7.674, 6.325], [4.598, 7.525, 13.244], [2.073, 7.443, 11.341], [6.569, 7.898, 8.935], [5.704, 0.952, 7.977], [9.515, 6.373, 14.964], [0.389, 8.614, 15.714], [2.412, 1.339, 10.456], [7.184, 9.766, 6.388], [5.627, 4.313, 5.759], [6.888, 3.154, 7.644], [9.464, 1.542, 14.589], [9.786, 10.264, 6.285], [10.114, 6.482, 6.664], [3.222, 9.884, 6.606], [6.782, 3.162, 6.016], [4.004, 6.142, 12.608], [8.164, 8.306, 13.5], [4.653, 4.762, 7.025], [9.652, 3.538, 6.3], [4.128, 8.463, 9.999], [0.017, 8.47, 12.432], [3.261, 10.345, 8.158], [5.971, 2.591, 10.076], [4.463, 5.16, 11.376], [2.549, 8.037, 9.877], [1.728, 9.418, 9.84], [9.056, 7.86, 12.232], [9.175, 4.836, 8.922], [6.327, 1.685, 5.525], [5.993, 0.391, 6.453], [6.519, 9.922, 10.283], [1.68, 8.364, 12.695], [0.166, 2.249, 6.158], [3.303, 5.57, 6.601], [10.267, 4.012, 12.834], [5.41, 5.811, 7.991], [2.508, 6.942, 7.018], [4.335, 0.124, 11.59], [6.425, 2.997, 11.624], [7.638, 8.919, 9.604], [2.224, 7.022, 8.61], [3.272, 8.268, 6.525], [9.987, 6.098, 8.256], [8.67, 9.215, 6.816], [1.891, 0.118, 5.984], [8.515, 8.311, 10.791], [4.352, 3.371, 7.862], [6.625, 2.005, 12.931], [10.084, 5.055, 5.853], [0.534, 0.724, 6.688], [8.87, 6.196, 12.233], [1.067, 7.062, 6.306], [1.854, 10.042, 12.523], [5.635, 5.949, 10.581], [8.748, 9.251, 8.437], [8.274, 3.358, 5.444], [9.363, 3.619, 7.883], [5.638, 2.512, 8.45], [2.816, 1.899, 13.006], [5.127, 9.356, 10.962], [5.213, 3.925, 12.186], [9.204, 4.638, 11.816], [4.597, 10.316, 5.885], [0.81, 0.624, 8.317], [6.348, 6.304, 9.191], [2.852, 0.713, 11.943], [0.412, 7.072, 15.155], [2.168, 0.381, 9.207], [7.698, 5.417, 9.186], [5.504, 8.357, 12.17], [3.141, 4.701, 10.686], [0.271, 7.528, 18.078], [3.284, 8.449, 13.592], [7.32, 8.705, 19.876], [1.977, 0.626, 23.123], [1.935, 10.053, 19.42], [7.442, 7.899, 16.109], [3.726, 7.024, 23.555], [3.726, 9.831, 23.496], [7.224, 9.833, 23.503], [7.228, 1.775, 23.554], [3.726, 4.582, 23.501], [9.086, 0.815, 17.663], [7.357, 3.547, 19.635], [3.719, 8.732, 19.925], [8.966, 4.629, 21.547], [0.339, 5.911, 19.284], [8.975, 7.35, 21.74], [8.975, 0.628, 23.126], [5.475, 9.877, 21.542], [5.477, 1.761, 18.288], [2.03, 8.612, 17.946], [5.431, 10.427, 19.462], [0.205, 0.706, 19.739], [1.976, 5.876, 23.128], [7.38, 4.594, 14.482], [1.366, 7.03, 13.832], [8.965, 9.877, 21.542], [0.253, 8.642, 19.876], [7.224, 4.584, 23.509], [5.475, 4.628, 21.546], [5.477, 0.627, 23.127], [4.247, 3.873, 16.903], [7.194, 7.718, 18.049], [3.56, 0.72, 19.336], [3.726, 1.772, 23.553], [0.227, 3.213, 22.028], [2.871, 5.241, 16.314], [1.938, 4.541, 19.472], [1.974, 4.624, 21.545], [1.667, 0.807, 17.625], [3.728, 8.462, 22.025], [1.977, 2.098, 21.736], [5.476, 7.349, 21.742], [1.974, 9.873, 21.54], [4.005, 7.626, 18.171], [9.073, 4.684, 19.381], [0.224, 9.832, 23.493], [0.227, 7.024, 23.553], [7.348, 0.721, 19.513], [1.012, 6.266, 16.503], [0.227, 8.461, 22.024], [3.612, 7.123, 16.273], [7.226, 3.218, 22.03], [9.017, 10.039, 19.444], [7.228, 7.026, 23.556], [3.727, 3.213, 22.027], [0.218, 3.375, 19.893], [3.529, 2.045, 17.596], [0.228, 1.773, 23.552], [8.975, 5.878, 23.131], [5.478, 2.1, 21.742], [8.424, 6.182, 18.34], [7.553, 6.642, 14.562], [5.477, 5.877, 23.131], [8.976, 2.101, 21.74], [0.225, 4.582, 23.499], [5.648, 6.542, 18.476], [7.471, 2.118, 17.964], [3.031, 5.871, 18.529], [1.976, 7.347, 21.738], [3.53, 3.401, 19.884], [7.226, 8.467, 22.028], [2.671, 9.513, 15.7], [7.914, 2.718, 14.409], [9.204, 3.394, 17.783], [9.144, 8.728, 17.889], [1.738, 3.453, 17.674], [4.423, 2.777, 14.37], [8.911, 9.782, 15.551], [5.308, 4.469, 19.13], [2.503, 4.291, 14.634], [0.2, 2.057, 18.187], [3.645, 1.167, 15.878], [1.786, 5.226, 12.35], [6.957, 2.101, 16.037], [5.598, 7.038, 14.368], [5.458, 9.164, 17.912], [0.945, 2.594, 14.088], [7.84, 3.788, 11.606], [9.903, 4.586, 10.342]]}, "structure_after_r2SCAN": {"cell_angstrom": [10.5, 10.5, 29.0], "elements": "O Si O O O O O O O O O O O Si Si Si O O Si Si O O O O Si Si O Si Si O Si O Si O O O O Si O Si Si O O O Si O O O O O Si O O O O O O O Si O Si O Si O O Si Si Si Si O O O Hf O O Hf Hf O O O O O O O O O O O O Hf O O O Hf O Hf O O O O O O Hf O Hf O O Hf Hf Hf O O Hf O O O Hf Hf O O O O Hf O Hf Hf O Hf O Hf O Hf O O Hf Hf O O O Hf O O O Hf Ca Sn O O O Ca Ca Ca O Sn O Ca O O O Ca O O", "tags": "011001110001000011001101111100011001001110000010100101100001111000110011111211222221112122211112112122211122112122221122112121221122211222111212111111111111111111", "positions_angstrom": [[9.02, 7.674, 6.325], [4.594, 7.4, 13.186], [2.099, 7.375, 11.281], [6.569, 7.898, 8.935], [5.704, 0.952, 7.977], [9.527, 6.229, 14.877], [0.417, 8.42, 15.597], [2.405, 1.3, 10.485], [7.184, 9.766, 6.388], [5.627, 4.313, 5.759], [6.888, 3.154, 7.644], [9.479, 1.388, 14.516], [9.786, 10.264, 6.285], [10.114, 6.482, 6.664], [3.222, 9.884, 6.606], [6.782, 3.162, 6.016], [3.963, 6.045, 12.536], [8.173, 8.254, 13.448], [4.653, 4.762, 7.025], [9.652, 3.538, 6.3], [4.146, 8.451, 9.959], [0.037, 8.335, 12.406], [3.261, 10.345, 8.158], [5.95, 2.545, 10.063], [4.488, 5.068, 11.332], [2.566, 8.034, 9.853], [1.737, 9.409, 9.835], [9.06, 7.788, 12.19], [9.175, 4.836, 8.922], [6.327, 1.685, 5.525], [5.993, 0.391, 6.453], [6.549, 9.892, 10.318], [1.703, 8.233, 12.661], [0.166, 2.249, 6.158], [3.303, 5.57, 6.601], [10.242, 3.93, 12.804], [5.41, 5.811, 7.991], [2.508, 6.942, 7.018], [4.34, 0.058, 11.592], [6.426, 2.918, 11.595], [7.651, 8.901, 9.601], [2.224, 7.022, 8.61], [3.272, 8.268, 6.525], [9.987, 6.098, 8.256], [8.67, 9.215, 6.816], [1.891, 0.118, 5.984], [8.538, 8.229, 10.747], [4.352, 3.371, 7.862], [6.635, 1.887, 12.86], [10.084, 5.055, 5.853], [0.534, 0.724, 6.688], [8.773, 6.119, 12.243], [1.067, 7.062, 6.306], [1.859, 9.922, 12.514], [5.653, 5.91, 10.58], [8.748, 9.251, 8.437], [8.274, 3.358, 5.444], [9.363, 3.619, 7.883], [5.638, 2.512, 8.45], [2.822, 1.773, 13.021], [5.142, 9.306, 10.952], [5.246, 3.866, 12.181], [9.176, 4.567, 11.802], [4.597, 10.316, 5.885], [0.81, 0.624, 8.317], [6.348, 6.304, 9.191], [2.846, 0.608, 11.944], [0.446, 6.88, 15.055], [2.168, 0.381, 9.207], [7.698, 5.417, 9.186], [5.493, 8.276, 12.141], [3.208, 4.567, 10.596], [0.166, 7.276, 17.954], [3.282, 8.316, 13.566], [7.295, 8.516, 19.712], [1.966, 0.379, 22.956], [1.932, 9.782, 19.253], [7.465, 7.685, 15.962], [3.714, 6.778, 23.388], [3.714, 9.585, 23.329], [7.213, 9.586, 23.336], [7.216, 1.528, 23.387], [3.715, 4.335, 23.334], [9.07, 0.673, 17.523], [7.358, 3.408, 19.419], [3.723, 8.458, 19.771], [8.955, 4.382, 21.38], [0.412, 5.669, 19.171], [8.964, 7.103, 21.573], [8.964, 0.381, 22.959], [5.463, 9.63, 21.375], [5.482, 1.522, 18.16], [2.016, 8.331, 17.823], [5.458, 10.179, 19.302], [0.222, 0.479, 19.563], [1.965, 5.63, 22.961], [7.435, 4.434, 14.376], [1.39, 6.844, 13.729], [8.954, 9.63, 21.375], [0.205, 8.403, 19.718], [7.213, 4.337, 23.342], [5.464, 4.381, 21.38], [5.466, 0.38, 22.96], [4.25, 3.615, 16.727], [7.218, 7.528, 17.879], [3.566, 0.427, 19.158], [3.715, 1.526, 23.386], [0.216, 2.966, 21.861], [2.862, 5.001, 16.184], [1.955, 4.292, 19.319], [1.962, 4.377, 21.378], [1.668, 0.574, 17.457], [3.717, 8.215, 21.858], [1.966, 1.851, 21.569], [5.465, 7.102, 21.575], [1.962, 9.626, 21.374], [4.032, 7.363, 18.024], [9.114, 4.498, 19.21], [0.213, 9.585, 23.326], [0.216, 6.778, 23.386], [7.351, 0.542, 19.38], [1.02, 6.048, 16.398], [0.216, 8.214, 21.857], [3.619, 6.863, 16.147], [7.215, 2.971, 21.864], [9.01, 9.86, 19.291], [7.216, 6.779, 23.389], [3.716, 2.966, 21.86], [0.206, 3.137, 19.728], [3.542, 1.799, 17.475], [0.217, 1.526, 23.386], [8.964, 5.632, 22.964], [5.467, 1.853, 21.575], [8.65, 6.126, 18.209], [7.581, 6.472, 14.388], [5.466, 5.631, 22.965], [8.965, 1.854, 21.573], [0.214, 4.336, 23.332], [5.73, 6.295, 18.279], [7.459, 1.951, 17.832], [3.147, 5.579, 18.437], [1.965, 7.1, 21.571], [3.524, 3.111, 19.721], [7.214, 8.22, 21.861], [2.66, 9.35, 15.638], [7.936, 2.557, 14.323], [9.232, 3.238, 17.611], [9.131, 8.619, 17.704], [1.744, 3.229, 17.509], [4.481, 2.581, 14.345], [8.922, 9.561, 15.38], [5.267, 4.258, 18.968], [2.483, 4.125, 14.501], [0.203, 1.843, 18.004], [3.712, 0.917, 15.781], [1.785, 5.088, 12.19], [6.919, 1.984, 15.914], [5.624, 6.861, 14.257], [5.465, 8.921, 17.746], [0.932, 2.462, 14.006], [7.847, 3.693, 11.534], [9.913, 4.604, 10.345]]}, "run_times": ["melt and quench of 2 cells with the learned potential PET-MAD, 64 runs (162 atoms): 1,901 to 6,134 s each on 4 vCPUs (AMD EPYC, Intel Xeon).", "r²SCAN relaxation, 128 runs (162 atoms): 123 to 1,045 s each on 16 vCPUs (AMD EPYC, Intel Xeon).", "HSE06 single point, 4 runs (162 atoms): 644 to 1,051 s each on 16 vCPUs (Intel Xeon)."]}